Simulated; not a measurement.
{"material": "amorphous Mg₀.₉La₀.₁O₀.₆₄N₀.₂₇ on 4H-SiC", "family": "amorphous insulators on GaN and silicon carbide", "design": {"channel": "4H-SiC", "host": "Mg", "guest": "La", "share": 0.1, "nitrogen": 0.3}, "what": "one cell of amorphous Mg₀.₉La₀.₁O₀.₆₄N₀.₂₇", "formula": "La7Mg62N19O44", "method": "Quenched from the melt with the learned potential PET-MAD, which also gave the vibrations, and relaxed with its cell in r²SCAN (our DFT code). The gap with vibrations is from one snapshot, so its difference from the gap at rest is noisy. A gap is at Γ. It passes over one filled level for every 20 anions, and up to as many empty ones that are spread over fewer than ten atoms. The optical permittivity is from r²SCAN in VASP.", "check_against_measurements": {"summary": "Barriers for holes were compared with 18 photoemission values from three groups, mostly of simple oxides on GaN. A change of insulator within one group's values was 0.63 eV off, against 1.03 eV for predicting no change, but among the metal oxides alone it was hardly better than predicting no change. Barriers for electrons failed the same check (1.6 eV off, no better than no change), and oxynitrides, the interface's own dipole and the other properties are unchecked.", "properties": {"barrier for holes": {"bar": "missed, with an error in a change of 0.63 eV, where 0.5 was allowed and predicting no change gives 1.03", "least_change_taken_as_resolved": "0.65 eV"}}, "failed": {"barrier for electrons": "an error in a change of 1.63 eV, against a bar of 0.50 and 1.60 for predicting no change"}}, "known_limit": "Against 12 measured cases on GaN and SiC, ten of this method's conduction edges were within about 0.8 eV, as often high as low. MgO's was about 3 eV too low, and that of an oxide of Al and Ti 1.5 eV too high. So a change in the barrier for electrons between insulators was no better than predicting none.", "caveats": ["By our own rule, a cell is partly crystallised if its cations' strongest Bragg peak is over half a perfect crystal's. Glassy ones have 0.15 to 0.4 of it, and some lie between.", "The hybrid's gaps of these glasses can miss those of real films by about 2 eV either way. Silica's is 9.9 eV against a measured 8.9 (Afanas'ev and Stesmans, 2000), and MgO's barriers on GaN are 2.3 eV for holes and 0.1 for electrons, against a measured 1.2 and 2.8 (Supardan and colleagues, 2019)."], "quench_ps": 13.8, "partly_crystallised": false, "density_g_cm3": 3.415, "optical_permittivity_zz": 3.839, "gap_ev": {"r2scan": 2.12, "hse06": 2.797, "dielectric_dependent_pbe0": 3.586, "dielectric_dependent_pbe0_with_vibrations": 3.342}, "cations": {"La": {"anions_around": 6.0, "median_bond_angstrom": 2.531}, "Mg": {"anions_around": 4.29, "median_bond_angstrom": 2.055}}, "largest_force_left_ev_angstrom": 0.042, "structure_from_learned_potential": {"lattice_angstrom": [[11.883, 0.0, 0.0], [0.0, 11.883, 0.0], [0.0, 0.0, 11.883]], "sites_fractional": [["Mg", 0.756, 0.0585, 0.6882], ["N", 0.4609, 0.6732, 0.8822], ["O", 0.0155, 0.0786, 0.4365], ["Mg", 0.7744, 0.3252, 0.3422], ["Mg", 0.4038, 0.8695, 0.6955], ["Mg", 0.0347, 0.1782, 0.7389], ["O", 0.8085, 0.0135, 0.0216], ["N", 0.7335, 0.529, 0.8977], ["Mg", 0.388, 0.0779, 0.4107], ["O", 0.5379, 0.3694, 0.7708], ["La", 0.8686, 0.4001, 0.8336], ["Mg", 0.3117, 0.6132, 0.9554], ["O", 0.8807, 0.7922, 0.1047], ["La", 0.5741, 0.8296, 0.9089], ["Mg", 0.2098, 0.8716, 0.267], ["O", 0.0364, 0.8205, 0.6618], ["Mg", 0.1919, 0.6006, 0.155], ["Mg", 0.2904, 0.8877, 0.9224], ["Mg", 0.5003, 0.6771, 0.4877], ["Mg", 0.0367, 0.5237, 0.0045], ["Mg", 0.1873, 0.3227, 0.9551], ["Mg", 0.9799, 0.4472, 0.2366], ["O", 0.4128, 0.192, 0.8352], ["Mg", 0.9073, 0.9604, 0.1435], ["O", 0.6349, 0.2695, 0.2559], ["O", 0.1721, 0.2487, 0.8041], ["Mg", 0.0841, 0.7251, 0.8669], ["O", 0.5784, 0.8665, 0.7092], ["N", 0.3891, 0.994, 0.5761], ["O", 0.4203, 0.953, 0.843], ["O", 0.4218, 0.3823, 0.2449], ["O", 0.0597, 0.1685, 0.1384], ["O", 0.0578, 0.3202, 0.3621], ["O", 0.8075, 0.28, 0.9898], ["N", 0.6446, 0.6358, 0.1113], ["Mg", 0.6473, 0.2601, 0.7167], ["O", 0.6503, 0.1437, 0.8425], ["Mg", 0.0932, 0.9248, 0.78], ["Mg", 0.6141, 0.1861, 0.4737], ["Mg", 0.3647, 0.1227, 0.9857], ["Mg", 0.6427, 0.4947, 0.7593], ["O", 0.121, 0.7245, 0.2362], ["La", 0.1429, 0.439, 0.7263], ["Mg", 0.4416, 0.639, 0.7162], ["N", 0.7124, 0.4785, 0.3787], ["O", 0.1235, 0.4485, 0.1507], ["O", 0.2586, 0.2, 0.4737], ["N", 0.3254, 0.4185, 0.6408], ["O", 0.9034, 0.5496, 0.1117], ["Mg", 0.9557, 0.2745, 0.0671], ["O", 0.7857, 0.2173, 0.4642], ["Mg", 0.3722, 0.5327, 0.2831], ["Mg", 0.7947, 0.1363, 0.9142], ["N", 0.5665, 0.8877, 0.1685], ["Mg", 0.4792, 0.2421, 0.1848], ["Mg", 0.7101, 0.7899, 0.1654], ["Mg", 0.3263, 0.8625, 0.4793], ["O", 0.2664, 0.474, 0.3981], ["Mg", 0.1904, 0.7424, 0.6402], ["O", 0.5993, 0.8119, 0.4669], ["O", 0.518, 0.1417, 0.0604], ["Mg", 0.9242, 0.6833, 0.2303], ["O", 0.0665, 0.9353, 0.1938], ["N", 0.2855, 0.9837, 0.0593], ["Mg", 0.519, 0.0683, 0.773], ["N", 0.9382, 0.8031, 0.4267], ["O", 0.5396, 0.3947, 0.0184], ["Mg", 0.3846, 0.4245, 0.0742], ["Mg", 0.559, 0.3919, 0.3483], ["Mg", 0.0815, 0.7138, 0.4085], ["O", 0.8794, 0.3138, 0.2144], ["N", 0.7525, 0.3867, 0.6683], ["Mg", 0.4077, 0.9929, 0.1743], ["Mg", 0.9936, 0.9358, 0.3417], ["O", 0.3058, 0.2725, 0.0568], ["Mg", 0.7719, 0.8603, 0.401], ["N", 0.7751, 0.9522, 0.5618], ["Mg", 0.8875, 0.8288, 0.5872], ["O", 0.1679, 0.8627, 0.4354], ["Mg", 0.8543, 0.6459, 0.4331], ["Mg", 0.079, 0.953, 0.5427], ["Mg", 0.3377, 0.3428, 0.4795], ["Mg", 0.664, 0.7527, 0.6186], ["Mg", 0.8614, 0.2897, 0.5898], ["N", 0.9899, 0.5848, 0.8142], ["O", 0.7697, 0.7732, 0.8892], ["O", 0.1422, 0.6602, 0.0057], ["O", 0.9822, 0.5685, 0.3508], ["Mg", 0.3789, 0.3599, 0.8038], ["O", 0.0298, 0.3658, 0.9507], ["N", 0.5709, 0.5813, 0.6201], ["O", 0.2792, 0.4544, 0.8996], ["La", 0.2218, 0.2727, 0.2373], ["Mg", 0.0709, 0.7983, 0.0868], ["O", 0.6076, 0.124, 0.6305], ["Mg", 0.5505, 0.2492, 0.9317], ["Mg", 0.0928, 0.2167, 0.4864], ["Mg", 0.6536, 0.6086, 0.2902], ["N", 0.3555, 0.7223, 0.5845], ["Mg", 0.8429, 0.0654, 0.4531], ["Mg", 0.5843, 0.9657, 0.5535], ["O", 0.2223, 0.8065, 0.7932], ["Mg", 0.5303, 0.8884, 0.337], ["N", 0.0468, 0.8959, 0.9411], ["O", 0.5037, 0.3152, 0.4833], ["N", 0.1212, 0.5919, 0.5642], ["Mg", 0.9649, 0.1773, 0.2824], ["O", 0.1155, 0.0487, 0.6745], ["O", 0.4922, 0.634, 0.3295], ["N", 0.3571, 0.5912, 0.1215], ["O", 0.7683, 0.7218, 0.3049], ["Mg", 0.7956, 0.6466, 0.0161], ["La", 0.2936, 0.1409, 0.6678], ["La", 0.7213, 0.4157, 0.1058], ["O", 0.8726, 0.1556, 0.7629], ["Mg", 0.8768, 0.8774, 0.9489], ["N", 0.8169, 0.6651, 0.6117], ["O", 0.3728, 0.1409, 0.2589], ["Mg", 0.0969, 0.4748, 0.4322], ["Mg", 0.4981, 0.4209, 0.6124], ["Mg", 0.5659, 0.5629, 0.9733], ["N", 0.8392, 0.0159, 0.2868], ["O", 0.0244, 0.2963, 0.6178], ["O", 0.3651, 0.9094, 0.3225], ["Mg", 0.2865, 0.5628, 0.5399], ["La", 0.6722, 0.0703, 0.1839], ["O", 0.5643, 0.047, 0.3948], ["Mg", 0.4848, 0.7006, 0.1631], ["Mg", 0.718, 0.5114, 0.5519], ["Mg", 0.8207, 0.651, 0.7925], ["Mg", 0.9845, 0.6398, 0.6478], ["Mg", 0.1243, 0.0263, 0.0663]]}, "structure_after_r2scan": {"lattice_angstrom": [[12.111, -0.04, -0.082], [-0.04, 11.645, -0.23], [-0.082, -0.23, 11.898]], "sites_fractional": [["Mg", 0.7458, 0.0369, 0.6874], ["N", 0.4538, 0.6997, 0.91], ["O", 0.0169, 0.0689, 0.4514], ["Mg", 0.771, 0.3388, 0.3387], ["Mg", 0.4386, 0.8704, 0.6786], ["Mg", 0.0278, 0.1733, 0.7335], ["O", 0.7957, 0.0126, 0.0221], ["N", 0.7325, 0.5292, 0.8998], ["Mg", 0.387, 0.081, 0.4116], ["O", 0.5424, 0.3569, 0.7647], ["La", 0.8721, 0.4039, 0.8361], ["Mg", 0.304, 0.6171, 0.9674], ["O", 0.8791, 0.786, 0.1079], ["La", 0.5843, 0.8688, 0.9162], ["Mg", 0.2059, 0.8568, 0.287], ["O", 0.0334, 0.821, 0.6573], ["Mg", 0.1893, 0.5983, 0.1626], ["Mg", 0.3176, 0.8677, 0.9075], ["Mg", 0.5025, 0.6654, 0.5106], ["Mg", 0.0355, 0.519, 0.0132], ["Mg", 0.1864, 0.3202, 0.9489], ["Mg", 0.9748, 0.4506, 0.2325], ["O", 0.4099, 0.1918, 0.8319], ["Mg", 0.9272, 0.0012, 0.1298], ["O", 0.6293, 0.2756, 0.267], ["O", 0.1673, 0.2522, 0.7952], ["Mg", 0.0789, 0.7218, 0.8792], ["O", 0.607, 0.9045, 0.7081], ["N", 0.4076, 0.0015, 0.5735], ["O", 0.429, 0.9516, 0.8252], ["O", 0.4145, 0.3793, 0.2371], ["O", 0.0293, 0.146, 0.1282], ["O", 0.0577, 0.3094, 0.3603], ["O", 0.8031, 0.2805, 0.9843], ["N", 0.6415, 0.6261, 0.117], ["Mg", 0.6624, 0.2567, 0.7109], ["O", 0.648, 0.1365, 0.8327], ["Mg", 0.0862, 0.9202, 0.7919], ["Mg", 0.6189, 0.1981, 0.4573], ["Mg", 0.3683, 0.124, 0.9816], ["Mg", 0.6455, 0.4842, 0.7635], ["O", 0.1135, 0.717, 0.2463], ["La", 0.1453, 0.4419, 0.7265], ["Mg", 0.4391, 0.6396, 0.7369], ["N", 0.7201, 0.4927, 0.3918], ["O", 0.1199, 0.445, 0.1569], ["O", 0.2574, 0.1944, 0.4784], ["N", 0.3283, 0.4237, 0.6459], ["O", 0.9017, 0.5437, 0.1105], ["Mg", 0.948, 0.2718, 0.0629], ["O", 0.7938, 0.2257, 0.4512], ["Mg", 0.3702, 0.5317, 0.287], ["Mg", 0.7903, 0.131, 0.9087], ["N", 0.5633, 0.8838, 0.1586], ["Mg", 0.4792, 0.2358, 0.1943], ["Mg", 0.7087, 0.7857, 0.1638], ["Mg", 0.3407, 0.8578, 0.4835], ["O", 0.2616, 0.4646, 0.3978], ["Mg", 0.1933, 0.7492, 0.6416], ["O", 0.5711, 0.8116, 0.4709], ["O", 0.5231, 0.1482, 0.0573], ["Mg", 0.9257, 0.6967, 0.2463], ["O", 0.0849, 0.9357, 0.2005], ["N", 0.2948, 0.9797, 0.037], ["Mg", 0.5209, 0.0709, 0.7444], ["N", 0.9442, 0.8025, 0.4107], ["O", 0.5329, 0.4018, 0.0027], ["Mg", 0.3866, 0.4239, 0.0723], ["Mg", 0.5529, 0.4125, 0.3575], ["Mg", 0.0791, 0.7055, 0.4184], ["O", 0.873, 0.3173, 0.2119], ["N", 0.7597, 0.3905, 0.6695], ["Mg", 0.3947, 0.9856, 0.1717], ["Mg", 0.9942, 0.9431, 0.3342], ["O", 0.2966, 0.2688, 0.0538], ["Mg", 0.7911, 0.8713, 0.3823], ["N", 0.773, 0.943, 0.5439], ["Mg", 0.8938, 0.8273, 0.5716], ["O", 0.1819, 0.845, 0.4583], ["Mg", 0.8421, 0.6308, 0.4284], ["Mg", 0.0818, 0.9456, 0.5463], ["Mg", 0.336, 0.3397, 0.4855], ["Mg", 0.6816, 0.7881, 0.6047], ["Mg", 0.8661, 0.3104, 0.5729], ["N", 0.9818, 0.587, 0.8162], ["O", 0.7576, 0.7756, 0.8938], ["O", 0.1376, 0.6556, 0.0149], ["O", 0.9788, 0.5622, 0.3575], ["Mg", 0.3847, 0.3629, 0.8056], ["O", 0.0304, 0.3596, 0.9534], ["N", 0.5712, 0.581, 0.6435], ["O", 0.2821, 0.4563, 0.9029], ["La", 0.2246, 0.2806, 0.2361], ["Mg", 0.0615, 0.7951, 0.0966], ["O", 0.6227, 0.1309, 0.6109], ["Mg", 0.5509, 0.247, 0.9218], ["Mg", 0.0951, 0.2119, 0.4856], ["Mg", 0.6431, 0.6136, 0.2979], ["N", 0.3614, 0.7226, 0.5994], ["Mg", 0.8482, 0.0715, 0.458], ["Mg", 0.5872, 0.9795, 0.5317], ["O", 0.2066, 0.7941, 0.8044], ["Mg", 0.5267, 0.8845, 0.3287], ["N", 0.0339, 0.8962, 0.9533], ["O", 0.4997, 0.3185, 0.4797], ["N", 0.1216, 0.5908, 0.5672], ["Mg", 0.9544, 0.1881, 0.2823], ["O", 0.118, 0.04, 0.6839], ["O", 0.4985, 0.579, 0.3689], ["N", 0.3519, 0.5962, 0.1323], ["O", 0.7592, 0.7269, 0.3066], ["Mg", 0.8007, 0.6442, 0.0193], ["La", 0.2883, 0.1327, 0.6744], ["La", 0.7124, 0.4186, 0.0998], ["O", 0.8715, 0.133, 0.7634], ["Mg", 0.8701, 0.8728, 0.959], ["N", 0.8177, 0.6723, 0.6082], ["O", 0.3677, 0.1365, 0.2584], ["Mg", 0.0951, 0.4686, 0.4322], ["Mg", 0.4972, 0.4193, 0.6166], ["Mg", 0.572, 0.5701, 0.9652], ["N", 0.8467, 0.0232, 0.2821], ["O", 0.0217, 0.2961, 0.6151], ["O", 0.3624, 0.9027, 0.3221], ["Mg", 0.2856, 0.5624, 0.5437], ["La", 0.6732, 0.0719, 0.1861], ["O", 0.568, 0.049, 0.3781], ["Mg", 0.4815, 0.7103, 0.1184], ["Mg", 0.7159, 0.523, 0.5646], ["Mg", 0.811, 0.6552, 0.7885], ["Mg", 0.9845, 0.6437, 0.6525], ["Mg", 0.1358, 0.0131, 0.0602]]}, "run_times": ["r²SCAN and HSE06 on the channel's crystal in our DFT code (8 atoms): 8 s on 16 vCPUs (Intel Xeon).", "melt, quench and vibrations of the glass with PET-MAD, 6 runs (132 atoms): 1,288 to 1,425 s each on 4 vCPUs (Intel Xeon).", "r²SCAN relaxation of the glass in our DFT code, 6 runs (132 atoms): 103 to 543 s each on 16 vCPUs (AMD EPYC).", "levels of the glass in our DFT code, once with HSE06 and twice with dielectric-dependent PBE0, 6 runs (132 atoms): 415 to 891 s each on 16 vCPUs (AMD EPYC, Intel Xeon).", "melt and quench of the insulator on the channel with PET-MAD, 10 runs (303 atoms): 1,131 to 2,499 s each on 16 vCPUs (AMD EPYC).", "r²SCAN relaxation of the stack in our DFT code, 10 runs (399 atoms): 291 to 1,221 s each on 16 vCPUs (Intel Xeon)."]}